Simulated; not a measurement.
{"formula": "Ca2Pt4InSb3", "space_group": "P-4m2", "property": "orbital make-up of the electronic states", "method": {"name": "r²SCAN, with Löwdin's projections of the states", "program": "our DFT code", "known_error": "In our tests on 61 crystals, our DFT code and VASP agreed within 0.05 eV on a centre and 1 point on a share nine times in ten, but another choice of orbitals often changes a share by 10 to 60% of itself, and typically moves a centre by 0.1 eV, or by 0.3 for an early metal's d and 0.7 for a metal's p."}, "notes": ["Our DFT code projects the states on free atoms' orbitals, made orthogonal by Löwdin's method, and our own script averages over energy, so counts and shares are approximate.", "A shell's centre is the mean energy of the middle 80% of its filled states, over all its element's atoms, and its marks are the means around their 10% and 90% points. Its count includes its share of the bonds, so a formally empty shell has one too.", "Energies are from the Fermi level, and states are counted down to −12 eV, or −17 for In 5s, In 5p, Sb 5s and Sb 5p. A shell may have gaps between its marks, so its centre is a mean and needn't be a level. Weight in a distant band can pull a mark far out, and the centre too.", "Densities of states are of both spins, and are converged to about 5%, except beside narrow peaks and in dips. Those at the Fermi level are averaged over about 0.1 eV, so beside a steep edge they take in its tail.", "The rest of the states lies in shells that aren't named, such as most elements' outer s, or in no orbital, as between the atoms. Most metals' empty p shells aren't projected on, so their neighbours' counts and shares take in part of that weight.", "The empty d shell of Ca is projected on for the shares, and not for the counts.", "The d shell of Ca is wide enough to take in part of the neighbours' states, so its weight at the Fermi level can be too high.", "These states are calculated without spin–orbit coupling, which would split In 5p, Pt 5d and Sb 5p."], "values": {"filled_shells": {"Pt 5d": {"electrons_per_atom": 9.2, "centre_eV": -3.62, "lower_mark_eV": -5.4, "upper_mark_eV": -1.8}, "In 5s": {"electrons_per_atom": 1.3, "centre_eV": -6.11, "lower_mark_eV": -9.0, "upper_mark_eV": -1.5}, "In 5p": {"electrons_per_atom": 2.3, "centre_eV": -3.63, "lower_mark_eV": null, "upper_mark_eV": -0.5}, "Sb 5s": {"electrons_per_atom": 1.6, "centre_eV": -10.3, "lower_mark_eV": -11.6, "upper_mark_eV": -3.5}, "Sb 5p": {"electrons_per_atom": 3.6, "centre_eV": -4.12, "lower_mark_eV": -6.5, "upper_mark_eV": -0.7}}, "states_at_the_fermi_level_per_eV_per_atom": 0.48, "mean_states_per_eV_per_atom_in_ranges_from_the_fermi_level": {"−1.5 to 0 eV": 0.49, "−0.3 to 0 eV": 0.45, "0 to 0.3 eV": 0.43, "0 to 1.5 eV": 0.34}, "shares_at_the_fermi_level_percent": {"Pt 5d": 30, "Sb 5p": 29, "Ca 3d": 16, "In 5p": 9, "Sb 5s": 4, "In 5s": 2, "the rest": 11}, "states_at_the_fermi_level_per_eV_per_atom_of_its_element": {"Ca 3d": 0.37, "Pt 5d": 0.36, "In 5s": 0.09, "In 5p": 0.42, "Sb 5s": 0.06, "Sb 5p": 0.46}}, "structure": {"cell": {"a": 4.531, "c": 10.866}, "sites": [["Ca", "2g", 0, 0.5, 0.2356], ["Pt", "1a", 0, 0, 0], ["Pt", "1b", 0.5, 0.5, 0], ["Pt", "2g", 0, 0.5, 0.633], ["In", "1c", 0.5, 0.5, 0.5], ["Sb", "1d", 0, 0, 0.5], ["Sb", "2g", 0, 0.5, 0.8702]], "relaxed_in": "r²SCAN", "starting_structure": "a calculated one from the Alexandria database"}, "ground_state": {"method": "r²SCAN", "program": "our DFT code", "energy_above_hull_meV_per_atom": 85, "magnetic_order": "none"}, "notes_on_the_results": {"notes": ["Part of In 5p lies far down, among the s bands, which pull its lower mark down to −9.3 eV, so that isn't given as a value.", "Within 1.5 eV of the Fermi level the density of states, per eV and atom and averaged over about 0.1 eV, is highest (0.65) at −0.90 eV. Within 1.5 eV of the Fermi level it is lowest (0.29) at +1.05 eV."]}, "run_times": {"this_property": ["Our DFT code, r²SCAN single point with density of states, 2 runs (10 atoms, 256 k-points, 1,350-point k-mesh for the density of states): 34 to 38 s each on 16 vCPUs (AMD EPYC).", "Of these, the runs added for the analysis of the shells (methods run: r²SCAN) used 10 vCPU-minutes.", "Of these, the runs added for the analysis of the Fermi level (methods run: r²SCAN) used 9.1 vCPU-minutes.", "A calculation may also rest on runs that weren't added for it."]}}